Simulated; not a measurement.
{"formula": "Sr2GaAsTe5", "space_group": "Cmc2_1", "property": "spin–orbit splittings at the band edges", "method": {"name": "r²SCAN with spin–orbit coupling", "program": "dft", "known_error": "In our tests on 11 semiconductors with no atom heavier than tellurium, r²SCAN's split-off energies were typically 5% under the measured ones (in Carrier and Wei, arXiv:cond-mat/0403409), while its gaps are usually too narrow, and its spin splittings have had only one test against measurement (Sakano et al., arXiv:1205.3005)."}, "notes": ["The bands, and so the gap, were made self-consistent with spin–orbit coupling, with no atom moved.", "Coordinates of k are in the reciprocal axes of the conventional cell.", "The remaining notes are on the crystal's structure and ground state.", "Without spin–orbit coupling, a narrow gap in r²SCAN+rVV10 of a compound of Sb, Te, Hg or Tl can be too wide as well as too narrow."], "values": {"r²SCAN_gap_without_the_coupling_eV": 0.94, "r²SCAN_gap_with_the_coupling_eV": 0.84, "valence_top_at": "near k = (0.24, 0.97, 0)", "conduction_bottom_at": "near k = (0, 0.08, 0)", "valence_spin_splitting_meV": 120, "conduction_spin_splitting_meV": 21, "conduction_spin_splitting_coefficient_α_eV_Å": 0.77}, "structure": {"cell": {"a": 4.316, "b": 19.699, "c": 13.385}, "sites": [["Sr", "4a", 0, 0.1104, 0], ["Sr", "4a", 0, 0.1282, 0.377], ["Ga", "4a", 0, 0.4322, 0.2393], ["As", "4a", 0, 0.2173, 0.6601], ["Te", "4a", 0, 0.0496, 0.6264], ["Te", "4a", 0, 0.2782, 0.0186], ["Te", "4a", 0, 0.3075, 0.3136], ["Te", "4a", 0, 0.3521, 0.6857], ["Te", "4a", 0, 0.4984, 0.9033]], "relaxed_in": "r²SCAN+rVV10", "starting_structure": "a calculated one from the Alexandria database"}, "ground_state": {"method": "r²SCAN+rVV10", "program": "dft", "energy_above_hull_meV_per_atom": 33, "magnetic_order": "none"}, "notes_on_the_results": {"notes": ["Without the coupling, neither edge is a threefold level that lies clear of the other bands, so no split-off energy is given.", "Spins at the valence edge: the band's two branches lie 118 meV apart, with their spins along [0 1 0]. The edge is a valley away from the k-points at which time reversal makes them meet, so it has no linear coefficient. Of such points the band comes nearest to the edge at Γ, 180 meV lower, near which its branches part by 2αk, with α of 0.35 eV Å along [1 0 0], 0.11 along [0 1 0], and next to nothing at right angles to both.", "Spins at the conduction edge: the band's two branches lie 21 meV apart. The edge lies 0.027 Å⁻¹ from Γ, where time reversal makes them meet, and 5.9 meV lower than the band there. Near Γ they part by 2αk, with a linear coefficient α of 0.77 eV Å along [1 0 0], 0.41 along [0 1 0], and next to nothing at right angles to both. The edge's offset is partly in a direction with less splitting, and parts the levels only as 0.014 Å⁻¹ would at the largest α. The spins circle round the point at right angles to k, in Rashba's pattern. Their component along any one axis makes up at most 77% of their squared length, with each direction of k weighted by its splitting squared. Rashba's pattern makes up 92% of the spins' squared length, with the same weights."]}, "run_times": {"this_property": ["r²SCAN single point, 2 runs (18 atoms): 18 s (20 k-points) and 44 s (80 k-points) on 4 vCPUs (AMD EPYC).", "r²SCAN single point with band energies, 3 runs (18 atoms, 80 k-points): from 18 s (bands at 11 k-points) to 49 s (bands at 69 k-points) on 16 vCPUs (AMD EPYC), summing to 85 s.", "r²SCAN+SOC single point with band energies (18 atoms, 40 k-points, with a search for the band edges over many further k-points): 2.7 min on 16 vCPUs (AMD EPYC).", "Together these used 69 vCPU-minutes."]}}